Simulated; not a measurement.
{"material": "amorphous Ga₂₂Ge₁₅Se₆₃", "nominal_atomic_percent": {"Ga": 22.0, "Ge": 15.0, "Se": 63.0}, "how_its_cells_were_made": "A learned potential (a NEP) cooled 6 melts of about 100 atoms (starting temperature 1200 K) at 0.7 K/ps, under 0.3 GPa, and another, PET-MAD, annealed them. VASP, in r²SCAN+rVV10 without spin, then relaxed each glass's atoms and volume at 0 K. The melts were cooled under a load, which was chosen to bring six trial glasses near their measured densities. So fast a quench leaves more disorder than a real glass has, and the composition may really crystallise or unmix.", "cells": 6, "density": {"method": "The volume that VASP's r²SCAN+rVV10 gave after the learned potential's quench.", "known_error": "It was about 4% under the measured density in 32 chalcogenide glasses and films.", "g_per_cm3": 4.52}, "thermal_conductivity": {"method": "Calculated by the harmonic theory of Allen and Feldman, in r²SCAN+rVV10 without spin, by our plane-wave PAW DFT code. That relaxed each cell's atoms again at its volume, to 0.003 eV/Å, and found its force constants by perturbation theory, at 420 eV and Γ. They were interpolated to 4×4×4 wavevectors, with the long-ranged forces of the Born charges. Those forces are left out in cells 2 and 3, where the filled and empty levels at that k-point, which may be a defect's, lie within 0.5 eV, and the levels there are smeared by 0.05 eV. A mode's diffusivity sums its couplings to the others by the heat flux, and we gave that sum's delta function a Gaussian's standard deviation of 0.44 to 0.46 meV, which is four spacings of the lower half of the modes. The modes have Bose–Einstein statistics, and the structure is frozen at every temperature. Anharmonicity, the long free paths of sound waves, any electrons' heat and a film's interfaces are left out.", "known_error": "It usually reads low, and it failed its check on changes. For about 35 chalcogenide glasses and films at room temperature, it gave a median of about 0.75 of the measured value, and 0.6 to 1.15 for eight in ten. Most bulk selenides read about 0.7, as did Ge₂Sb₂Te₅, the best-measured film, while one laboratory's films and two Te-rich glasses mostly read high. It followed the changes among bulk Ge–Ga–Se glasses, but among like tellurides it did worse than assuming none. Other temperatures are unchecked, and many such glasses soften or crystallise below 600 K.", "numerical_tests": "In tests on about ten chalcogenide cells, another k-point moved the value at 300 K by up to 4%, and the recommended 500 eV by about 1% at most. Leaving out the Born charges' forces lowered it by 2 to 6%. VASP's force constants, with our own sum, gave 7% more in one cell. Twice the atoms moved GeSe₂'s by −1 ± 3%.", "at_300_k_w_per_m_k": 0.19, "its_standard_error_over_the_cells": 0.005, "by_cell_at_300_k_w_per_m_k": {"1": 0.183, "2": 0.175, "3": 0.179, "4": 0.203, "5": 0.203, "6": 0.198}, "thermal_diffusivity_at_300_k_mm2_per_s": 0.136, "by_temperature_w_per_m_k": {"100 K": 0.165, "150 K": 0.179, "200 K": 0.185, "250 K": 0.188, "300 K": 0.19, "400 K": 0.192, "500 K": 0.193, "600 K": 0.194}}, "minimum_thermal_conductivity": {"method": "Cahill and Pohl's formula, for comparison, with the speeds of sound from Voigt's averages of VASP's r²SCAN+rVV10 elastic constants. For those a learned potential proposed how the ions follow a strain.", "known_error": "It reads high. For about 35 chalcogenides, the value at 300 K was a median 1.3 times the measured one, and 1.1 to 2.1 for eight in ten. Such cells' Young's moduli average about 14% under the measured ones, so the speeds are probably a little low.", "longitudinal_and_transverse_speeds_km_per_s": [2.74, 1.54], "at_300_k_w_per_m_k": 0.34, "at_high_temperature_w_per_m_k": 0.35}, "thermodynamics": {"method": "Our harmonic sums over the same r²SCAN+rVV10 modes of our DFT code, at constant volume.", "known_error": "They weren't checked against measurements. They leave out anharmonicity, expansion, the glass transition and the configurational entropy.", "heat_capacity_j_per_g_k": {"100 K": 0.219, "150 K": 0.267, "200 K": 0.29, "250 K": 0.302, "300 K": 0.31, "400 K": 0.318, "500 K": 0.321, "600 K": 0.323}, "vibrational_entropy_at_300_k_j_per_k_and_mole_of_atoms": 38.7, "zero_point_energy_mev_per_atom": 28.5}, "vibrations": {"method": "Our sums over the same harmonic r²SCAN+rVV10 modes and Allen–Feldman diffusivities of our DFT code, with the cells pooled. A participation ratio is 1 where all atoms share a mode's energy equally.", "known_error": "They weren't checked against measurements. In four cells of various glasses, VASP's wavenumbers agreed within about 5 cm⁻¹ (root mean square). So small a cell describes the lowest band poorly, and overstates a localised mode's participation ratio.", "columns": ["per cent of the modes", "their mean diffusivity in mm²/s", "per cent of the conductivity at 300 K", "their mean participation ratio at Γ", "per cent of the infrared intensity at Γ, by the Born charges of cells 1, 4, 5 and 6"], "by_wavenumber_per_cm": {"0 to 20": [1.2, 0.747, 6.7, 0.2, 0.0], "20 to 40": [6.1, 0.37, 17.5, 0.44, 0.3], "40 to 60": [9.5, 0.261, 19.3, 0.46, 1.0], "60 to 80": [11.5, 0.207, 18.5, 0.48, 2.0], "80 to 100": [10.1, 0.164, 12.8, 0.48, 2.1], "100 to 120": [7.4, 0.127, 7.2, 0.44, 2.3], "120 to 140": [4.9, 0.083, 3.1, 0.34, 1.6], "140 to 160": [3.2, 0.031, 0.8, 0.16, 2.7], "160 to 180": [5.5, 0.042, 1.7, 0.18, 5.7], "180 to 200": [6.6, 0.046, 2.2, 0.23, 7.9], "200 to 220": [6.2, 0.041, 1.9, 0.22, 13.2], "220 to 240": [5.7, 0.044, 1.7, 0.21, 15.1], "240 to 260": [5.8, 0.058, 2.3, 0.23, 16.7], "260 to 280": [6.0, 0.053, 2.2, 0.21, 13.0], "280 to 300": [5.2, 0.045, 1.6, 0.16, 9.1], "300 to 320": [4.4, 0.025, 0.7, 0.11, 5.7], "320 to 340": [0.9, 0.011, 0.1, 0.06, 1.3], "340 to 360": [0.1, 0.0, 0.0, 0.04, 0.1]}}, "dielectric_response": {"method": "Perturbation theory in r²SCAN+rVV10 by our DFT code, on one shifted k-point, with the ions' part from the harmonic modes at Γ. One soft mode can dominate that part in a cell, so these are medians over cells 1, 4, 5 and 6.", "known_error": "These weren't checked against measurements, and defect levels in a quenched cell's gap can inflate them. In 99 chalcogenide cells the electronic constant was a median 6% above that of a method in VASP, and the static one 9%. In cells 4 and 5, the program warned that the k-points may be too few for this response.", "electronic_dielectric_constant": 6.64, "static_dielectric_constant": 10.3, "mean_born_charges_e": {"Ga": 2.44, "Ge": 2.46, "Se": -1.44}}, "run_times": ["r²SCAN+rVV10 relaxation, perturbation theory with a field and Allen–Feldman sums in our DFT code, 4 runs (100 atoms): 2,878 to 3,389 s each on 16 vCPUs (AMD EPYC).", "r²SCAN+rVV10 relaxation, perturbation theory and Allen–Feldman sums in our DFT code, 2 runs (100 atoms): 2,941 to 3,739 s each on 16 vCPUs (AMD EPYC)."]}